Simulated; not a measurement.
{"formula": "Ni0.746Pd0.254", "space_group": "Fm-3m", "property": "random alloy", "of": {"alloy": "Ni1-xPdx", "x": 0.254}, "method": {"name": "r²SCAN on a special quasirandom cell of 63 atoms, at 0 K and without the entropy of mixing", "program": "The DFT code, and icet 4.0 for the arrangement", "known_error": "In our tests on eight alloys of two metals, the mixing energy missed the measured or fitted one by 17 meV per atom on average, and by 48 in Cu–Au."}, "notes": ["The cell's spins were started in the ferromagnetic order that was found for Ni, but any on Pd as they lie in Pd. No other start was tried, so a lower state may exist, and a real alloy's spins may be disordered. The mixing energy is taken from each end member's own lowest state, which for Pd is ferromagnetic.", "In our tests on metals, r²SCAN made strong magnets' moments 14% too large on average, and gave moments to many that have no magnetic order, which can also shift a mixing energy.", "The distances are means over each shared site's 12 nearest atoms.", "The formation energy is relative to ferromagnetic fcc Ni and fcc Pd (ferromagnetic in r²SCAN, unlike the real metal; the moments lower it by about 10 meV per atom).", "Our list of phases has no other structure of this formula, so none was compared."], "values": {"mixing_energy_meV_per_atom": 39.6, "interaction_parameter_eV_per_shared_site": 0.209, "formation_energy_eV_per_atom": 0.04, "net_spin_moment_μB_per_atom": 0.67, "mean_sizes_of_spin_moments_in_atomic_spheres_μB": {"Ni": 0.89, "Pd": 0.26}, "density_g_per_cm3": 9.97, "volume_Å3_per_atom": 11.8, "volume_above_vegards_law_percent": 2.1, "mean_nearest_neighbour_distances_Å": {"Ni–Ni": 2.53, "Ni–Pd": 2.58, "Pd–Pd": 2.66}}, "structure": {"cell": {"a": 3.614}, "sites": [[{"Ni": 0.746, "Pd": 0.254}, "4a", 0, 0, 0]], "relaxed_in": "r²SCAN", "starting_structure": "one between the relaxed Ni and Pd, both begun in the structure of Ni, which is a measured one from the Crystallography Open Database"}, "ground_state": {"method": "r²SCAN", "program": "dft", "energy_above_hull_meV_per_atom": 47}, "notes_on_the_results": {"notes": ["Among measured and predicted phases the hull is of Ni in its lowest form and NiPd3 (P4/mmm), and lies 7 meV per atom below the end members in this structure, from which the mixing energy is taken.", "The mixing energy takes the end members on the cell's own k-points, and would be 39.8 meV per atom with them on their usual meshes. In our tests on small cells of metals, the k-points left errors of up to 4 meV per atom in the mixing energy.", "The structure is the supercell's average, in Ni's symmetry, and the atoms lie up to 0.16 Å from its sites. A learned potential took the relaxation's first steps, and DFT finished it."]}, "run_times": {"this_property": ["r²SCAN single point, 22 runs: from 1 s (1 atom, 9×9×9 k-mesh, spin-polarised) to 3.0 min (1 atom, 9,450 k-points, spin-polarised) on 4 vCPUs, summing to 5.8 min.", "r²SCAN single point (63 atoms, 150 k-points, spin-polarised): 5.2 h on 32 vCPUs (AMD EPYC).", "r²SCAN relaxation, 6 runs: from 8 s (1 atom, 18×18×18 k-mesh, spin-polarised, 4 steps) to 24 s (2 atoms, 4,000 k-points, spin-polarised, 5 steps) on 4 vCPUs, summing to 84 s.", "r²SCAN relaxation, 2 runs (spin-polarised): 27 s (2 atoms, 10,976 k-points, 5 steps) and 11 h (63 atoms, 4×4×4 k-mesh, 6 steps) on 16 vCPUs.", "r²SCAN single point with band energies, 2 runs (1 atom, spin-polarised): 10 s (27×27×27 k-mesh, bands at 572 k-points) and 10 s (24×24×24 k-mesh, bands at 413 k-points) on 4 vCPUs (Intel Xeon).", "The learned potential PET-MAD, first guess at the structure, which DFT may not use (1 atom): 13 s on 4 vCPUs (Intel Xeon).", "The learned potential PET-OMat, relaxations of the shaken end members, with the choice of their supercell (63 atoms): 35 s on 4 vCPUs (Intel Xeon).", "icet and the learned potential PET-OMat, search for a special quasirandom structure, and its relaxation to start DFT from (63 atoms): 29 s on 4 vCPUs (Intel Xeon).", "Together these used 349 vCPU-hours.", "Its runs, timed or not, include those on its pure end members."]}}